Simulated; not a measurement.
{"formula": "SmAu3Al7", "space_group": "R-3c", "property": "electric field gradients and quadrupole couplings", "method": {"name": "r²SCAN", "program": "our DFT code", "known_error": "These runs use's own PAW data, which differ from the ground state's."}, "notes": ["The gradients are for atoms at rest. Vzz is the tensor's principal value of largest size. A coupling is the size of eQVzz/h, for the isotope's tabulated quadrupole moment Q (Stone, IAEA, INDC(NDS)-0833, 2021). A site's number counts its element's sites in the structure's order.", "Spin–orbit coupling is left out, which can move the gradients at and beside Au. In our tests it moved some heavy elements' by next to nothing, and Bi's in Bi₂Se₃ by over half.", "In our tests on five metals of lanthanides with 4f in the core, each relaxed in both codes, our DFT code's and VASP's gradients at atoms other than the lanthanide and Pt differed by up to a quarter, and small ones and their asymmetries by more.", "Any hyperfine field from the 4f moments of Sm is left out.", "The remaining notes are on the crystal's structure and ground state.", "Sm is calculated as trivalent, with its 4f electrons held in the core, so their moment and levels are left out. Its PAW file is pslibrary's, regenerated with an added f projector that was set by agreement with VASP.", "The ground state's values with spin–orbit coupling are our DFT code's without it, plus the changes that VASP finds in r²SCAN, since our DFT code can't add it with our PAW files that hold 4f electrons in the core."], "caution": "Some of these results are doubtful; see the notes after them.", "structure": {"cell": {"a": 8.086, "c": 21.027}, "sites": [["Sm", "6b", 0, 0, 0], ["Au", "18e", 0.3235, 0, 0.25], ["Al", "6a", 0, 0, 0.25], ["Al", "36f", 0.01, 0.2045, 0.1371]], "relaxed_in": "r²SCAN", "starting_structure": "a measured one from the Crystallography Open Database"}, "values": {"sites": {"Sm": {"Vzz_1e21_V_per_m2": null}, "Au": {"Vzz_1e21_V_per_m2": -6.24, "asymmetry": 0.83, "Vzz_axis": "at 23° to its shortest bond (to Al)", "isotope": "197Au", "quadrupole_coupling_size_MHz": 82.6, "highest_NQR_line_MHz": 45.8}, "Al1": {"Vzz_1e21_V_per_m2": -0.56, "asymmetry": 0.0, "isotope": "27Al", "quadrupole_coupling_size_MHz": 2.0, "highest_NQR_line_MHz": 0.6}, "Al2": {"Vzz_1e21_V_per_m2": 2.24, "asymmetry": 0.6, "isotope": "27Al", "quadrupole_coupling_size_MHz": 7.93, "highest_NQR_line_MHz": 2.24}}}, "ground_state": {"method": "r²SCAN", "program": "our DFT code", "energy_above_hull_meV_per_atom": 5, "magnetic_order_without_4f_moments": "none"}, "notes_on_the_results": {"notes": ["In 10²¹ V/m², Vzz comes out as +3.0 (asymmetry 0.00) at Sm. That isn't given as a value, since the 4f electrons are frozen as a round shell, which leaves out their own gradient.", "At Au, a coarser mesh of k-points changes the gradient by 7%.", "By Löwdin's projections in our DFT code, Au's d orbitals hold 9.49 electrons, and dxy + dx²−y² − (dxz + dyz)/2 − dz² is 0.00, with z along the axis of Vzz. These counts move charge from anions to cations, so they compare only between sites with like neighbours, and to about 0.03 electron. A positive imbalance makes Vzz more positive, but uneven p orbitals, which aren't counted, often outweigh it.", "The gradient at Au is less sure than the known error says. Those of linear gold(I) were 11 to 38% too small, and those of square-planar gold(III) up to 1.9 mm/s off, most of all where the measured one is near zero.", "At Al1 and Al2, a coarser mesh of k-points may change the gradient by up to a quarter, or by 0.04 × 10²¹ V/m² where it is small.", "Where the asymmetry is near 1, Vzz's sign and axis say little."]}, "run_times": {"this_property": ["Our DFT code, r²SCAN single point with electric field gradients (22 atoms, 8×8×8 k-mesh): 2.9 min on 4 vCPUs (Intel Xeon).", "Our DFT code, r²SCAN single point with electric field gradients on a coarser k-mesh as a check (22 atoms, 6×6×6 k-mesh): 41 s on 4 vCPUs (Intel Xeon).", "Our DFT code, r²SCAN single point (22 atoms, 6×6×6 k-mesh): 14 s on 16 vCPUs (AMD EPYC).", "Together these used 18 vCPU-minutes."]}}